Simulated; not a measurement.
{"formula": "NiSi4P4", "space_group": "P1", "property": "orbital make-up of the electronic states", "method": {"name": "r²SCAN, with Löwdin's projections of the states", "program": "our DFT code", "known_error": "In our tests on 61 crystals, our DFT code and VASP agreed within 0.05 eV on a centre and 1 point on a share nine times in ten, but another choice of orbitals often changes a share by 10 to 60% of itself, and typically moves a centre by 0.1 eV, or by 0.3 for an early metal's d and 0.7 for a metal's p."}, "notes": ["Our DFT code projects the states on free atoms' orbitals, made orthogonal by Löwdin's method, and our own script averages over energy, so counts and shares are approximate.", "A shell's centre is the mean energy of the middle 80% of its filled states, over all its element's atoms, and its marks are the means around their 10% and 90% points. Its count includes its share of the bonds, so a formally empty shell has one too.", "Energies are from the Fermi level, and states are counted down to −12 eV, or −17 for Si 3p and P 3p. A shell may have gaps between its marks, so its centre is a mean and needn't be a level. Weight in a distant band can pull a mark far out, and the centre too.", "Densities of states are of both spins, and are converged to about 5%, except beside narrow peaks and in dips. Those at the Fermi level are averaged over about 0.1 eV, so beside a steep edge they take in its tail.", "The rest of the states lies in shells that aren't named, such as most elements' outer s, or in no orbital, as between the atoms. Most metals' empty p shells aren't projected on, so their neighbours' counts and shares take in part of that weight."], "caution": "The crystal's structure or ground state is in some doubt; see the notes after the results.", "structure": {"cell": {"a": 5.023, "b": 5.849, "c": 6.018, "alpha": 88.3, "beta": 72.04, "gamma": 65.53}, "sites": [["Ni", "1a", 0, 0, 0], ["Si", "1a", 0.2894, 0.3601, 0.3793], ["Si", "1a", 0.4159, 0.6386, 0.831], ["Si", "1a", 0.7201, 0.7757, 0.1909], ["Si", "1a", 0.9055, 1.0024, 0.6559], ["P", "1a", 0.2012, 0.0323, 0.2842], ["P", "1a", 0.41, 0.2869, 0.7075], ["P", "1a", 0.6647, 0.4176, 0.087], ["P", "1a", 0.8161, 0.6823, 0.5378]], "relaxed_in": "r²SCAN", "starting_structure": "a calculated one from the Alexandria database"}, "values": {"filled_shells": {"Ni 3d": {"electrons_per_atom": 8.8, "centre_eV": -2.89, "lower_mark_eV": -4.5, "upper_mark_eV": -1.6}, "Si 3p": {"electrons_per_atom": 2.6, "centre_eV": null, "lower_mark_eV": null, "upper_mark_eV": -2.0}, "P 3p": {"electrons_per_atom": 3.6, "centre_eV": -4.77, "lower_mark_eV": -9.1, "upper_mark_eV": -2.0}}, "states_at_the_fermi_level_per_eV_per_atom": 0.073, "mean_states_per_eV_per_atom_in_ranges_from_the_fermi_level": {"−1.5 to 0 eV": 0.16, "−0.3 to 0 eV": 0.13, "0 to 0.3 eV": 0.13, "0 to 1.5 eV": 0.28}, "shares_at_the_fermi_level_percent": {"Si 3p": 27, "Ni 3d": 25, "P 3p": 20, "the rest": 28}, "states_at_the_fermi_level_per_eV_per_atom_of_its_element": {"Ni 3d": 0.16, "Si 3p": 0.045, "P 3p": 0.033}}, "ground_state": {"method": "r²SCAN", "program": "our DFT code", "energy_above_hull_meV_per_atom": 83, "magnetic_order": "none"}, "notes_on_the_results": {"notes": ["Part of Si 3p lies far down, among the s bands, which pull its lower mark down to −12.3 eV, and can pull its centre too, which comes out at −5.44 eV, so neither is given as a value.", "Within 1.5 eV of the Fermi level the density of states, per eV and atom and averaged over about 0.1 eV, is highest (0.44) at the upper end of that range. Within 1.5 eV of the Fermi level it is lowest (0.023) at −1.25 eV.", "The remaining notes are on the crystal's structure and ground state.", "The crystal's relaxation moved far from the starting structure.", "The ground state's bands, in r²SCAN, touch or overlap only slightly, and that functional can close a real gap."]}, "run_times": {"this_property": ["Our DFT code, r²SCAN single point with density of states (9 atoms, 336 k-points, 2,340-point k-mesh for the density of states): 1.7 min on 16 vCPUs (Intel Xeon)."]}}